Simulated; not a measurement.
{"formula": "CsCdP3O9", "space_group": "Pnma", "property": "orbital make-up of the electronic states", "method": {"name": "r²SCAN, with Löwdin's projections of the states", "program": "our DFT code", "known_error": "In our tests on 61 crystals, our DFT code and VASP agreed within 0.05 eV on a centre and 1 point on a share nine times in ten, but another choice of orbitals often changes a share by 10 to 60% of itself, and typically moves a centre by 0.1 eV, or by 0.3 for an early metal's d and 0.7 for a metal's p."}, "notes": ["Our DFT code projects the states on free atoms' orbitals, made orthogonal by Löwdin's method, and our own script averages over energy, so counts and shares are approximate.", "A shell's centre is the mean energy of the middle 80% of its filled states, over all its element's atoms, and its marks are the means around their 10% and 90% points. Its count includes its share of the bonds, so a formally empty shell has one too.", "What a shell has below the lowest energy that is counted, as in the 2s bands of N, O and F, is left out, so its count can be short.", "In our tests against measurement (in arXiv:1505.05245 and arXiv:2007.11150), r²SCAN put the d states of Zn and Cd 1.6 to 3.2 eV too high.", "Energies are from the valence-band top, and states are counted down to −12 eV, or −17 for Cs 5p and Cd 4d. A shell may have gaps between its marks, so its centre is a mean and needn't be a level. Weight in a distant band can pull a mark far out, and the centre too.", "The shares of the highest filled and the lowest empty state are means over any states that are degenerate with them. Those within 0.3 eV can differ, since a flatter band nearby can outweigh that state.", "The empty d shell of Cs isn't projected on, so the other atoms' shares take in part of that weight.", "These states are calculated without spin–orbit coupling, which would split Cs 5p.", "The remaining notes are on the crystal's structure and ground state.", "The gap in r²SCAN is typically 20 to 30% too narrow, by our tests."], "caution": "Some of these results are doubtful; see the notes after them.", "values": {"filled_shells": {"Cs 5p": {"electrons_per_atom": 6.0, "centre_eV": -5.43, "lower_mark_eV": -5.9, "upper_mark_eV": -4.2}, "Cd 4d": {"electrons_per_atom": 10.0, "centre_eV": -5.26, "lower_mark_eV": -6.4, "upper_mark_eV": -2.9}, "P 3p": {"electrons_per_atom": 1.1, "centre_eV": -5.48, "lower_mark_eV": -9.7, "upper_mark_eV": -1.8}, "O 2p": {"electrons_per_atom": 5.1, "centre_eV": -2.8, "lower_mark_eV": -7.2, "upper_mark_eV": -0.5}}, "shares_within_0.3_eV_of_the_valence_band_top_percent": {"O 2p": 95, "Cd 4d": 3, "P 3p": 1, "the rest": 2}, "shares_within_0.3_eV_of_the_conduction_band_bottom_percent": {"O 2p": 5, "P 3p": 1, "the rest": 94}, "shares_of_the_highest_filled_state_percent": {"O 2p": 94, "Cd 4d": 4, "P 3p": 1, "the rest": 1}, "shares_of_the_lowest_empty_state_percent": {"O 2p": 4, "P 3p": 1, "the rest": 96}}, "structure": {"cell": {"a": 9.622, "b": 7.533, "c": 12.69}, "sites": [["Cs", "4c", 0.1141, 0.25, 0.0838], ["Cd", "4c", 0.4857, 0.25, 0.7212], ["P", "4c", 0.2042, 0.25, 0.5412], ["P", "8d", 0.2479, 0.0517, 0.3506], ["O", "4c", 0.0966, 0.25, 0.6237], ["O", "4c", 0.293, 0.25, 0.3159], ["O", "4c", 0.3553, 0.25, 0.5681], ["O", "8d", 0.121, 0.049, 0.8679], ["O", "8d", 0.1431, 0.5143, 0.2744], ["O", "8d", 0.1735, 0.0852, 0.4624]], "relaxed_in": "r²SCAN", "starting_structure": "a measured one from the Crystallography Open Database"}, "ground_state": {"method": "r²SCAN", "program": "our DFT code", "energy_above_hull_meV_per_atom": 0, "magnetic_order": "none"}, "notes_on_the_results": {"notes": ["The highest energy at which Cs 5p holds most of the states is −5.44 eV, with no empty range between that and the next filled states.", "The rest of the states lies in shells that aren't named, such as most elements' outer s, or in no orbital, as between the atoms. At the conduction-band bottom it is so large that the named shells are a poor description. Most metals' empty p shells aren't projected on, so their neighbours' counts and shares take in part of that weight."]}, "run_times": {"this_property": ["Our DFT code, r²SCAN single point with density of states (56 atoms, 36 k-points, 240-point k-mesh for the density of states): 3.5 min on 16 vCPUs (Intel Xeon)."]}}